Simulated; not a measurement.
{"formula": "Co2AsTe", "space_group": "P-6m2", "property": "orbital make-up of the electronic states", "method": {"name": "r²SCAN, with Löwdin's projections of the states", "program": "our DFT code", "known_error": "In our tests on 61 crystals, our DFT code and VASP agreed within 0.05 eV on a centre and 1 point on a share nine times in ten, but another choice of orbitals often changes a share by 10 to 60% of itself, and typically moves a centre by 0.1 eV, or by 0.3 for an early metal's d and 0.7 for a metal's p."}, "notes": ["Our DFT code projects the states on free atoms' orbitals, made orthogonal by Löwdin's method, and our own script averages over energy, so counts and shares are approximate.", "A shell's centre is the mean energy of the middle 80% of its filled states, over all its element's atoms, and its marks are the means around their 10% and 90% points. Its count includes its share of the bonds, so a formally empty shell has one too.", "Energies are from the Fermi level, and states are counted down to −12 eV, or −17 for As 4s, As 4p, Te 5s and Te 5p. A shell may have gaps between its marks, so its centre is a mean and needn't be a level. Weight in a distant band can pull a mark far out, and the centre too.", "Densities of states are of both spins, and are converged to about 5%, except beside narrow peaks and in dips. Those at the Fermi level are averaged over about 0.1 eV, so beside a steep edge they take in its tail.", "The rest of the states lies in shells that aren't named, such as most elements' outer s, or in no orbital, as between the atoms. Most metals' empty p shells aren't projected on, so their neighbours' counts and shares take in part of that weight.", "These states are calculated without spin–orbit coupling, which would split Te 5p.", "The remaining notes are on the crystal's structure and ground state.", "r²SCAN can give a metal moments that are too large, or that the real one lacks, and can choose the wrong order.", "r²SCAN puts the magnetic metals Cr, Fe and Co too low in energy beside many of their compounds, so this crystal's energy above the hull may be too high."], "structure": {"cell": {"a": 3.876, "c": 5.086}, "sites": [["Co", "2g", 0, 0, 0.2318], ["As", "1c", "1/3", "2/3", 0], ["Te", "1f", "2/3", "1/3", 0.5]], "relaxed_in": "r²SCAN", "starting_structure": "a calculated one from the Alexandria database"}, "values": {"filled_shells": {"Co 3d": {"electrons_per_atom": 7.8, "centre_eV": -2.23, "lower_mark_eV": -4.3, "upper_mark_eV": -0.8}, "As 4s": {"electrons_per_atom": 1.8, "centre_eV": -11.35, "lower_mark_eV": -12.9, "upper_mark_eV": -6.4}, "As 4p": {"electrons_per_atom": 3.7, "centre_eV": -3.92, "lower_mark_eV": -6.5, "upper_mark_eV": -1.2}, "Te 5s": {"electrons_per_atom": 1.8, "centre_eV": -12.41, "lower_mark_eV": -13.7, "upper_mark_eV": -7.7}, "Te 5p": {"electrons_per_atom": 4.3, "centre_eV": -4.37, "lower_mark_eV": -6.8, "upper_mark_eV": -1.2}}, "states_at_the_fermi_level_per_eV_per_atom": 0.52, "mean_states_per_eV_per_atom_in_ranges_from_the_fermi_level": {"−1.5 to 0 eV": 1.04, "−0.3 to 0 eV": 0.6, "0 to 0.3 eV": 0.46, "0 to 1.5 eV": 0.57}, "shares_at_the_fermi_level_percent": {"Co 3d": 66, "As 4p": 16, "Te 5p": 12, "As 4s": 1, "Te 5s": 1, "the rest": 3}, "states_at_the_fermi_level_per_eV_per_atom_of_its_element": {"Co 3d": 0.69, "As 4s": 0.023, "As 4p": 0.34, "Te 5s": 0.015, "Te 5p": 0.26}}, "ground_state": {"method": "r²SCAN", "program": "our DFT code", "energy_above_hull_meV_per_atom": 127, "magnetic_order": "ferromagnetic"}, "notes_on_the_results": {"notes": ["Within 1.5 eV of the Fermi level the density of states, per eV and atom and averaged over about 0.1 eV, is highest (1.96) at −1.25 eV. It stays above half of that from −2.73 to −0.78 eV, which reaches beyond those 1.5 eV. Within 1.5 eV of the Fermi level it is lowest (0.43) at +0.30 eV."]}, "run_times": {"this_property": ["Our DFT code, r²SCAN single point with density of states (4 atoms, 847 k-points, 5,200-point k-mesh for the density of states, spin-polarised): 85 s on 4 vCPUs (Intel Xeon)."]}}